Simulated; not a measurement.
{"formula": "Zn2NCl", "space_group": "Pna2_1", "property": "band gap under pressure", "method": {"name": "r²SCAN, from cells of slightly less and more volume with the shape and atoms relaxed, at 0 K", "program": "dft", "known_error": "In our tests of r²SCAN on nine mostly stiff crystals without moments, the gap's dE/d ln V was on average 1.0 eV from the measured one and its dE/dP 7 meV per GPa, though a soft crystal's error per GPa can be many times that."}, "notes": ["The remaining notes are on the crystal's structure and ground state.", "The gap in r²SCAN is typically 20 to 30% too narrow, by our tests."], "caution": "Some of these results are doubtful; see the notes after them.", "values": {"gap_slope_with_pressure_meV_per_GPa": null, "gap_slope_with_log_volume_eV": null, "least_direct_gap_slope_with_log_volume_eV": null, "hydrostatic_bulk_modulus_GPa": null}, "structure": {"cell": {"a": 6.117, "b": 7.412, "c": 5.95}, "sites": [["Zn", "4a", 0.0169, 0.0263, 0], ["Zn", "4a", 0.1096, 0.6671, 0.1895], ["N", "4a", 0.082, 0.1288, 0.7237], ["Cl", "4a", 0.0856, 0.615, 0.733]], "relaxed_in": "r²SCAN", "starting_structure": "a calculated one from the Materials Project"}, "ground_state": {"method": "r²SCAN", "program": "dft", "energy_above_hull_meV_per_atom": 0, "band_gap_eV": 2.62, "magnetic_order": "none"}, "notes_on_the_results": {"notes": ["Under pressure the structure rearranges, with atoms moving by up to 0.17 Å, so the numbers that follow may be far off, and don't count as results. With 2% less and more volume (steps of 0.02 in ln V), and the shape and atoms relaxed, the pressure changes by +0.66 and −0.59 GPa, which is a bulk modulus of 31.3 GPa. Each 1% of volume changes a by 0.08%, b by 0.60% and c by 0.32%. The r²SCAN gap changes by −51 meV when squeezed and by +23 meV when stretched. Those make no single slope. The squeezed side alone gives a dE/d ln V of 2.55 eV and the stretched side 1.16, and neither counts as a result. The least direct gap changes by −37 meV when squeezed and by +17 meV when stretched. Those make no single slope. The squeezed side alone gives a dE/d ln V of 1.87 eV and the stretched side 0.84, and neither counts as a result.", "Its elastic constants didn't settle whether the structure is mechanically stable, and these results are for it with its symmetry kept."]}, "run_times": {"this_property": ["r²SCAN relaxation in a fixed cell, 6 runs (16 atoms, 150 k-points): from 13 s (1 step) to 58 s (6 steps) on 16 vCPUs (AMD EPYC), summing to 2.9 min.", "r²SCAN single point with band energies (16 atoms, 36 k-points, bands at 48 k-points): 27 s on 4 vCPUs (AMD EPYC).", "r²SCAN single point with band energies, 2 runs (16 atoms, 36 k-points, bands at 48 k-points): 9 to 15 s each on 16 vCPUs (AMD EPYC).", "Together these used 54 vCPU-minutes."]}}